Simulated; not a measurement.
{"formula": "SrLa7Cu4Sn4O24", "space_group": "Pm", "property": "orbital make-up of the electronic states", "method": {"name": "r²SCAN, with Löwdin's projections of the states", "program": "our DFT code", "known_error": "In our tests on 61 crystals, our DFT code and VASP agreed within 0.05 eV on a centre and 1 point on a share nine times in ten, but another choice of orbitals often changes a share by 10 to 60% of itself, and typically moves a centre by 0.1 eV, or by 0.3 for an early metal's d and 0.7 for a metal's p."}, "notes": ["Our DFT code projects the states on free atoms' orbitals, made orthogonal by Löwdin's method, and our own script averages over energy, so counts and shares are approximate.", "A shell's centre is the mean energy of the middle 80% of its filled states, over all its element's atoms, and its marks are the means around their 10% and 90% points. Its count includes its share of the bonds, so a formally empty shell has one too.", "What a shell has below the lowest energy that is counted, as in the 2s bands of N, O and F, is left out, so its count can be short.", "Energies are from the Fermi level, and states are counted down to −12 eV, or −17 for Sn 5s. A shell may have gaps between its marks, so its centre is a mean and needn't be a level. Weight in a distant band can pull a mark far out, and the centre too.", "Densities of states are of both spins, and are converged to about 5%, except beside narrow peaks and in dips. Those at the Fermi level are averaged over about 0.1 eV, so beside a steep edge they take in its tail.", "The rest of the states lies in shells that aren't named, such as most elements' outer s, or in no orbital, as between the atoms. Most metals' empty p shells aren't projected on, so their neighbours' counts and shares take in part of that weight.", "The empty d shell of Sr is projected on for the shares, and not for the counts.", "The d shells of Sr and La are wide enough to take in part of the neighbours' states, so their weight in the filled states and at the Fermi level can be too high.", "The f shell of La is empty in the free atom, so its count is mixed in from other states, and its weight in the filled states and at the Fermi level depends much on the projection.", "These states are calculated without spin–orbit coupling, which would split Sn 5p.", "The remaining notes are on the crystal's structure and ground state.", "Without a U, r²SCAN can turn an insulating oxide or halide with moments into a metal.", "r²SCAN can give a metal moments that are too large, or that the real one lacks, and can choose the wrong order."], "structure": {"cell": {"a": 7.818, "b": 7.821, "c": 8.425, "beta": 91.08}, "sites": [["Sr", "1a", -0.0016, 0, 0.0006], ["La", "1a", 0.0039, 0, 0.4399], ["La", "1a", 0.49, 0, 0.4325], ["La", "1a", 0.5081, 0, 0.9926], ["La", "1b", 0.4468, 0.5, 0.02], ["La", "1b", 0.4472, 0.5, 0.4686], ["La", "1b", 0.9392, 0.5, 0.475], ["La", "1b", 0.9562, 0.5, 0.0337], ["Cu", "2c", 0.2242, 0.2493, 0.2311], ["Cu", "2c", 0.7245, 0.2497, 0.2322], ["Sn", "2c", 0.2224, 0.2489, 0.7341], ["Sn", "2c", 0.7246, 0.2497, 0.7344], ["O", "1a", 0.2069, 0, 0.2227], ["O", "1a", 0.258, 0, 0.8107], ["O", "1a", 0.6477, 0, 0.7], ["O", "1a", 0.7477, 0, 0.2631], ["O", "1b", 0.1934, 0.5, 0.6523], ["O", "1b", 0.2496, 0.5, 0.2509], ["O", "1b", 0.6975, 0.5, 0.2095], ["O", "1b", 0.803, 0.5, 0.7655], ["O", "2c", 0.1765, 0.3048, 0.9648], ["O", "2c", 0.2764, 0.2024, 0.5018], ["O", "2c", 0.4742, 0.2237, 0.1977], ["O", "2c", 0.4746, 0.3037, 0.7915], ["O", "2c", 0.6778, 0.2961, 0.4971], ["O", "2c", 0.761, 0.211, 0.9716], ["O", "2c", 0.9721, 0.2017, 0.6655], ["O", "2c", 0.9744, 0.2785, 0.2698]], "relaxed_in": "r²SCAN", "starting_structure": "a calculated one from the Materials Project"}, "values": {"filled_shells": {"La 5d": {"electrons_per_atom": 1.1, "centre_eV": -3.38, "lower_mark_eV": -5.4, "upper_mark_eV": -1.7}, "La 4f": {"electrons_per_atom": 0.2, "centre_eV": -2.48, "lower_mark_eV": -4.7, "upper_mark_eV": -1.3}, "Cu 3d": {"electrons_per_atom": 9.2, "centre_eV": -2.61, "lower_mark_eV": -4.8, "upper_mark_eV": -0.8}, "Sn 5s": {"electrons_per_atom": 0.6, "centre_eV": -7.25, "lower_mark_eV": -8.6, "upper_mark_eV": -4.4}, "Sn 5p": {"electrons_per_atom": 0.9, "centre_eV": -4.63, "lower_mark_eV": -6.1, "upper_mark_eV": -2.8}, "O 2p": {"electrons_per_atom": 5.0, "centre_eV": -2.91, "lower_mark_eV": -5.4, "upper_mark_eV": -1.3}}, "states_at_the_fermi_level_per_eV_per_atom": 0.19, "mean_states_per_eV_per_atom_in_ranges_from_the_fermi_level": {"−1.5 to 0 eV": 0.45, "−0.3 to 0 eV": 0.24, "0 to 0.3 eV": 0.085, "0 to 1.5 eV": 0.068}, "shares_at_the_fermi_level_percent": {"Cu 3d": 49, "O 2p": 43, "La 5d": 1, "Sn 5p": 1, "Sn 5s": 1, "La 4f": 1, "the rest": 5}, "states_at_the_fermi_level_per_eV_per_atom_of_its_element": {"Sr 4d": 0.007, "La 5d": 0.01, "La 4f": 0.007, "Cu 3d": 0.94, "Sn 5s": 0.012, "Sn 5p": 0.015, "O 2p": 0.14}}, "ground_state": {"method": "r²SCAN", "program": "our DFT code", "energy_above_hull_meV_per_atom": 27, "magnetic_order": "antiferromagnetic"}, "notes_on_the_results": {"notes": ["Within 1.5 eV of the Fermi level the density of states, per eV and atom and averaged over about 0.1 eV, is highest (1.29) at the lower end of that range. Unaveraged, it is under 0.002, as in a gap or a very light band, from about +0.23 to +0.68 eV.", "The remaining notes are on the crystal's structure and ground state.", "The ground state's Fermi level lies about 0.2 eV below a gap of about 0.5 eV, with 1 hole between them for every 40 atoms."]}, "run_times": {"this_property": ["Our DFT code, r²SCAN single point with density of states, 2 runs (40 atoms, 5×5×5 k-mesh, 648-point k-mesh for the density of states, spin-polarised): 46 to 53 min each on 16 vCPUs (Intel Xeon).", "Of these, the runs added for the analysis of the shells (methods run: r²SCAN) used 12 vCPU-hours.", "Of these, the runs added for the analysis of the Fermi level (methods run: r²SCAN) used 14 vCPU-hours.", "A calculation may also rest on runs that weren't added for it."]}}